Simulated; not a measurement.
{"formula": "Li8NbO6", "space_group": "P-1", "property": "magnetic ordering temperature, exchange couplings and magnons", "method": {"name": "r²SCAN linear response, with a classical Monte Carlo", "program": "The DFT code and UppASD 6.0.2", "known_error": "On insulators it came within a fifth of the measured ordering temperature for 10 of 16 in our first test, but within a quarter for only 3 of 11 in a second, where it gave 0.5 to 5 times the measured one."}, "notes": ["These values belong to the calculated collinear order, which may well not be the real one, and another order would have others.", "The spins are turned slightly, with all the electrons free to relax, and the energy is mapped on E = −Σ J e·e over pairs of unit vectors, so a positive J favours parallel spins.", "The response is on a k-mesh of 120 points, with 312 empty bands and a smearing of 0.05 eV.", "The model leaves out anisotropy, which can hold a collinear order against a small gain.", "The Curie–Weiss temperature is much rougher than an ordering temperature, and can have the wrong sign where couplings compete.", "A coupling's neighbours are the number of such pairs that an atom of its first site has, on average.", "With the same couplings, quantum spins S would have mean-field and Curie–Weiss temperatures (S + 1)/S times as large as these classical ones.", "The remaining notes are on the crystal's structure and ground state.", "r²SCAN can choose the wrong magnetic order, or give one to a crystal that really has none."], "caution": "Some of these results are doubtful; see the notes after them.", "structure": {"cell": {"a": 5.331, "b": 5.453, "c": 5.923, "alpha": 91.2, "beta": 115.75, "gamma": 119.01}, "sites": [["Li", "2i", 0.1286, 0.2356, 0.6372], ["Li", "2i", 0.2632, 0.4962, 0.3672], ["Li", "2i", 0.2994, 0.6317, 0.9748], ["Li", "2i", 0.4115, 0.8973, 0.646], ["Nb", "1a", 0, 0, 0], ["O", "2i", 0.1297, 0.9055, 0.7539], ["O", "2i", 0.1565, 0.7626, 0.2436], ["O", "2i", 0.4812, 0.391, 0.2404]], "relaxed_in": "r²SCAN", "starting_structure": "a calculated one from the Open Quantum Materials Database"}, "values": {"neel_temperature_K": null, "mean_field_temperature_K": null, "curie_weiss_temperature_K": -14, "model_keeps_the_order": false, "magnon_bandwidth_meV": null, "mean_spins_with_what_they_induce_μB": {"Nb": 0.99}, "chief_couplings": [{"pair": "Nb–Nb", "distance_Å": 5.33, "neighbours": 2, "spins": "opposed", "J_meV": 0.05}, {"pair": "Nb–Nb", "distance_Å": 5.45, "neighbours": 2, "spins": "opposed", "J_meV": -1.13}, {"pair": "Nb–Nb", "distance_Å": 5.47, "neighbours": 2, "spins": "parallel", "J_meV": -1.15}, {"pair": "Nb–Nb", "distance_Å": 5.92, "neighbours": 2, "spins": "opposed", "J_meV": 0.02}, {"pair": "Nb–Nb", "distance_Å": 6.01, "neighbours": 2, "spins": "parallel", "J_meV": 0.42}, {"pair": "Nb–Nb", "distance_Å": 6.02, "neighbours": 2, "spins": "opposed", "J_meV": 0.07}]}, "ground_state": {"method": "r²SCAN", "program": "dft", "energy_above_hull_meV_per_atom": 57, "magnetic_order": "antiferromagnetic"}, "notes_on_the_results": {"notes": ["In this calculation it is an insulator.", "All of one atom's couplings add up to: Nb +0.54 meV. In such a sum each counts as positive where it favours this order. The model fades them out between 7 and 14 Å, and each sum is of the faded ones, though the chief couplings are given whole. In the model, parallel spins lie 2.0 meV per spin above this order, with the structure held.", "Cooled in UppASD, the model ends in another collinear order, 2.4 meV per spin below this order. That gain is 90.0% of the cooled state's energy. In that state the Nb–Nb pairs at 5.33 Å that are opposed in this order have a mean cosine of +1.00, and the Nb–Nb pairs at 5.47 Å that are parallel in this order have a mean cosine of −1.00.", "In a classical Monte Carlo (UppASD) the cooled state orders at 14 K, against 21 K in mean field. Since that state isn't the collinear order that was calculated, neither of its temperatures is given as a value. Couplings from small turns may not hold so far from the calculated order, so they suggest only that turning some spins would lower it.", "In our tests this response put near neighbours' couplings up to about 4 meV too far in favour of the order that it started from. With couplings as weak as these, that can decide whether the order is stable, and raise its temperature and its magnons' energies and speeds.", "The remaining notes are on the crystal's structure and ground state.", "The crystal's relaxation began in space group R-3 with 15 atoms in the primitive cell, and didn't keep that symmetry.", "Without a U, the gap in r²SCAN of a compound with moments on an open d shell can be several times too narrow."]}, "run_times": {"this_property": ["r²SCAN single point (30 atoms, 60 k-points, spin-polarised, light settings): 9 s on 16 vCPUs (AMD EPYC).", "r²SCAN single point with exchange couplings (30 atoms, 120 k-points, spin-polarised): 12 min on 16 vCPUs (AMD EPYC).", "UppASD, classical Heisenberg Monte Carlo temperature scan with the model's ground state (2 spins and 84 couplings per cell, supercells of some thousands of spins): 34 s on 16 vCPUs (AMD EPYC).", "Together these used 3.3 vCPU-hours."]}}